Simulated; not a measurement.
{"material": "amorphous C₈₂H₁₈ at 1.945 g/cm³", "family": "covalent amorphous films", "design": {"base": "C", "second": "H", "second_percent": 18, "third": null, "third_percent": 0, "fourth": null, "fourth_percent": 0, "packing": 63}, "nominal_atomic_percent": {"C": 82.0, "H": 18.0}, "method": "One cell of this glass, which learned potentials quenched from the melt and DFT then relaxed. One cell's values scatter about the glass's. Springs hindered gas molecules from forming while it was hot, and where there is Si they also hinder any O from bonding to C or H. The density is an input. So fast a quench leaves far more dangling bonds than a real film has, and the composition may really crystallise or unmix. VASP then calculated the cells in r²SCAN+rVV10 at one k-point, without spin. A cell counts as relaxed if no force is over 0.15 eV/Å. A learned potential proposes how the ions follow a strain or a field, and directions in which it slides are pinned. That can leave one cell's modulus a fifth too high. The moduli are Voigt's averages, an upper bound. Neighbours are counted within 0.4 Å of the sum of their covalent radii but not across four-membered rings, and their means are over the atoms other than hydrogen. The mean bond length averages each kind of bond's median, and leaves out bonds to hydrogen. The formation energy is from the elements' crystals and molecules, whose runs had their own cutoff and k-meshes, with no correction. The electrons' responses are plain r²SCAN's. The spectrum is of independent electrons on a finer mesh, with the empty bands raised by HSE06's shift. The index is at 633 nm, from ε∞ in a finite field, with that spectrum's dispersion. A defect's absorption can pull a cell's index below √ε∞.", "check_against_measurements": {"summary": "Against measurements on deposited films, at their measured densities, this method's mean error, and its root-mean-square error in a change, were: Young's modulus 15% high and 31% (9 cases, and 4 with no value); index 31% high and 76% (10 cases, and 7 with no value); dielectric constant κ 4% low and 23% (13 cases, and 1 with no value). Over amorphous materials of all sorts, they were 1% high and 2% for 50 bond lengths, and 1% high and 13% for 53 coordination numbers. The index did no better than predicting no change. No formation energy or thermal conductivity was compared.", "properties": {"Young's modulus": {"bar": "missed, with an error in a change of 31%, against a bar of 22% and 143% for predicting no change", "least_change_taken_as_resolved": "37%"}, "dielectric constant κ": {"bar": "missed, with an error in a change of 23%, against a bar of 15% and 40% for predicting no change", "least_change_taken_as_resolved": "27%"}, "mean bond length": {"bar": "missed, with an error in a change of 2.7% among films, against a bar of 2% and 22% for predicting no change", "least_change_taken_as_resolved": "4%"}, "mean coordination number": {"bar": "missed, with an error in a change of 13% (15% among films), against a bar of 10% and 69% for predicting no change", "least_change_taken_as_resolved": "17%"}}, "failed": {"refractive index": "an error in a change of 76%, against a bar of 3.5% and 18% for predicting no change"}}, "atoms_in_the_cell": {"C": 92, "H": 20}, "density_g_per_cm3": 1.945, "youngs_modulus_gpa": 199.488, "mean_coordination": 3.13, "mean_bond_length_angstrom": 1.442, "formation_energy_ev_per_atom": 0.374, "pressure_gpa": -0.428, "bulk_modulus_gpa": 127.607, "shear_modulus_gpa": 80.474, "hse06_gap_between_levels_at_gamma_ev": 0.432, "failures": ["It gave no response to a field. Its ε∞ was very uneven or far too large, as a level in the gap can make it, and is left out."], "structure_from_the_learned_potential": {"cubic_cell_side_angstrom": 9.867, "positions_angstrom": {"C": [[3.199, 4.593, 8.858], [1.99, 8.935, 1.774], [0.059, 4.821, 8.715], [7.086, 8.959, 3.59], [4.997, 3.647, 5.446], [6.789, 4.151, 9.058], [7.501, 4.486, 1.978], [0.837, 7.624, 7.667], [5.604, 8.336, 1.804], [6.737, 1.627, 7.845], [2.988, 1.561, 4.485], [7.232, 3.114, 1.412], [3.675, 7.593, 8.607], [6.807, 1.723, 9.261], [6.997, 2.998, 0.002], [4.156, 6.327, 2.06], [0.309, 6.266, 5.454], [2.049, 3.621, 8.594], [8.67, 7.441, 0.306], [4.151, 6.084, 0.712], [2.598, 2.312, 9.109], [4.985, 7.346, 2.641], [6.231, 2.835, 5.723], [6.235, 7.836, 7.127], [2.451, 0.329, 2.437], [5.929, 6.371, 9.003], [6.897, 7.842, 5.787], [2.328, 9.133, 4.991], [6.436, 2.435, 4.42], [7.254, 5.579, 1.112], [2.489, 7.983, 9.427], [8.174, 4.835, 3.227], [1.097, 7.486, 9.224], [5.315, 7.249, 4.025], [6.363, 8.094, 4.476], [2.511, 5.084, 5.13], [3.77, 3.219, 6.277], [2.687, 2.512, 0.765], [1.481, 3.77, 2.993], [1.22, 2.439, 2.663], [3.985, 2.069, 3.696], [1.105, 5.363, 4.735], [3.311, 5.545, 2.898], [1.708, 4.212, 7.232], [2.542, 1.058, 6.845], [7.481, 2.05, 3.6], [9.081, 3.91, 3.779], [6.643, 5.383, 9.704], [6.668, 2.823, 7.057], [7.961, 6.842, 1.343], [0.086, 8.034, 0.47], [8.894, 2.523, 3.715], [3.529, 5.589, 4.278], [7.158, 1.906, 2.164], [4.795, 6.071, 4.773], [0.539, 8.694, 1.632], [6.741, 0.659, 1.583], [2.967, 3.868, 1.166], [5.499, 8.253, 0.384], [0.777, 3.909, 9.375], [5.392, 5.135, 5.695], [6.563, 0.564, 0.167], [2.664, 4.236, 6.21], [6.117, 9.201, 9.407], [6.132, 5.274, 6.897], [6.57, 0.37, 7.251], [2.582, 4.413, 2.402], [9.677, 9.182, 2.791], [6.436, 9.351, 2.362], [0.684, 6.501, 6.883], [6.117, 6.54, 7.622], [8.925, 6.625, 4.969], [1.939, 9.644, 6.384], [2.055, 0.387, 3.938], [0.429, 0.408, 3.751], [8.48, 8.588, 3.122], [8.284, 7.184, 2.68], [1.155, 9.004, 7.313], [0.594, 4.418, 3.874], [6.535, 4.085, 7.662], [8.14, 7.337, 5.899], [5.047, 3.036, 4.029], [0.743, 5.177, 7.5], [8.398, 6.206, 3.619], [3.53, 4.861, 0.266], [0.162, 1.792, 3.357], [2.088, 1.702, 1.818], [2.748, 1.23, 8.31], [2.776, 8.777, 0.571], [3.078, 1.899, 5.89], [6.277, 9.063, 7.946], [4.78, 7.085, 9.628]], "H": [[3.632, 5.119, 8.031], [2.34, 8.135, 2.457], [0.973, 9.642, 8.174], [3.749, 9.234, 0.609], [8.419, 7.127, 9.168], [9.001, 5.256, 9.039], [4.115, 1.76, 2.677], [1.764, 8.228, 4.761], [3.394, 8.88, 4.993], [3.535, 0.226, 2.375], [6.621, 0.325, 6.17], [9.808, 0.227, 4.709], [4.053, 8.465, 8.077], [3.051, 0.318, 8.794], [8.535, 7.326, 6.901], [5.175, 3.747, 3.21], [4.114, 3.107, 7.304], [0.496, 3.411, 0.42], [1.098, 6.417, 9.443], [3.448, 6.863, 7.84]]}}, "structure_relaxed_by_dft": {"cubic_cell_side_angstrom": 9.867, "positions_angstrom": {"C": [[3.125, 4.633, 8.84], [2.012, 8.905, 1.787], [0.017, 4.79, 8.71], [7.08, 8.96, 3.57], [5.009, 3.683, 5.448], [6.767, 4.158, 9.072], [7.463, 4.488, 2.011], [0.856, 7.598, 7.683], [5.55, 8.375, 1.812], [6.79, 1.635, 7.839], [3.025, 1.558, 4.486], [7.202, 3.127, 1.43], [3.679, 7.614, 8.588], [6.831, 1.731, 9.266], [6.999, 3.009, 0.012], [4.164, 6.316, 2.052], [0.329, 6.277, 5.461], [2.002, 3.588, 8.596], [8.682, 7.436, 0.315], [4.141, 6.085, 0.704], [2.579, 2.285, 9.102], [4.937, 7.38, 2.651], [6.259, 2.866, 5.733], [6.229, 7.86, 7.116], [2.459, 0.298, 2.449], [5.939, 6.398, 9.012], [6.901, 7.849, 5.775], [2.365, 9.117, 4.991], [6.445, 2.454, 4.429], [7.226, 5.59, 1.137], [2.499, 7.986, 9.428], [8.175, 4.833, 3.242], [1.114, 7.459, 9.245], [5.256, 7.291, 4.037], [6.357, 8.082, 4.468], [2.504, 5.041, 5.124], [3.789, 3.219, 6.285], [2.665, 2.496, 0.753], [1.452, 3.768, 2.971], [1.208, 2.424, 2.646], [3.999, 2.093, 3.692], [1.11, 5.383, 4.734], [3.33, 5.51, 2.894], [1.661, 4.15, 7.215], [2.552, 1.053, 6.837], [7.486, 2.038, 3.604], [9.09, 3.902, 3.782], [6.628, 5.391, 9.729], [6.665, 2.833, 7.06], [7.96, 6.837, 1.358], [0.098, 8.019, 0.476], [8.9, 2.498, 3.715], [3.533, 5.559, 4.258], [7.144, 1.906, 2.166], [4.779, 6.103, 4.782], [0.553, 8.673, 1.65], [6.746, 0.666, 1.58], [2.928, 3.865, 1.151], [5.478, 8.276, 0.384], [0.735, 3.886, 9.383], [5.386, 5.164, 5.69], [6.581, 0.57, 0.158], [2.654, 4.212, 6.202], [6.14, 9.2, 9.4], [6.121, 5.293, 6.912], [6.631, 0.384, 7.247], [2.563, 4.401, 2.384], [9.695, 9.16, 2.804], [6.415, 9.367, 2.366], [0.683, 6.477, 6.896], [6.127, 6.558, 7.632], [8.931, 6.645, 4.98], [1.962, 9.627, 6.385], [2.081, 0.378, 3.946], [0.456, 0.39, 3.78], [8.472, 8.593, 3.133], [8.297, 7.175, 2.697], [1.186, 8.984, 7.32], [0.575, 4.423, 3.859], [6.486, 4.103, 7.684], [8.178, 7.397, 5.894], [5.065, 3.066, 4.024], [0.715, 5.135, 7.497], [8.416, 6.205, 3.637], [3.491, 4.872, 0.242], [0.164, 1.766, 3.369], [2.074, 1.681, 1.808], [2.772, 1.216, 8.298], [2.776, 8.799, 0.562], [3.098, 1.898, 5.893], [6.314, 9.067, 7.94], [4.769, 7.102, 9.613]], "H": [[3.537, 5.167, 8.005], [2.389, 8.093, 2.446], [1.002, 9.621, 8.187], [3.732, 9.298, 0.59], [8.439, 7.118, 9.173], [8.952, 5.23, 9.021], [4.084, 1.827, 2.654], [1.807, 8.206, 4.749], [3.437, 8.874, 4.998], [3.547, 0.236, 2.375], [6.661, 0.338, 6.162], [9.841, 0.213, 4.746], [4.06, 8.488, 8.057], [3.114, 0.309, 8.773], [8.597, 7.455, 6.889], [5.183, 3.778, 3.2], [4.13, 3.108, 7.319], [0.451, 3.396, 0.435], [1.135, 6.388, 9.461], [3.444, 6.891, 7.81]]}}, "run_times": ["melt and quenches on learned NEPs in LAMMPS, and an anneal on PET-MAD-S 1.6, 6 runs (111 to 112 atoms): 5,737 to 7,498 s each on 4 vCPUs (AMD EPYC).", "r²SCAN+rVV10 relaxation in VASP, 5 runs (111 to 112 atoms): 191 to 812 s each on 16 vCPUs (AMD EPYC, Intel Xeon).", "r²SCAN response to a field in VASP, 2 runs (112 atoms): 935 to 3,145 s each on 16 vCPUs (AMD EPYC, Intel Xeon).", "a step, with no result, 2 runs: 6,762 to 9,021 s each on 16 vCPUs (AMD EPYC).", "r²SCAN+rVV10 force constants in VASP, 2 runs (112 atoms): 505 to 613 s each on 16 vCPUs (AMD EPYC).", "r²SCAN+rVV10 elastic constants in VASP, 5 runs (111 to 112 atoms): 555 to 1,205 s each on 16 vCPUs (AMD EPYC).", "HSE06 levels in VASP, 3 runs (111 to 112 atoms): 48 to 202 s each on 16 vCPUs (AMD EPYC, Intel Xeon).", "r²SCAN optical spectrum in VASP, 3 runs (111 to 112 atoms): 160 to 271 s each on 16 vCPUs (AMD EPYC, Intel Xeon).", "r²SCAN response to a field in VASP, with no result: 50 s on 16 vCPUs (AMD EPYC)."]}